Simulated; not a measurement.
{"material": "amorphous C₇₆H₂₄ at 2.646 g/cm³", "family": "covalent amorphous films", "design": {"base": "C", "second": "H", "second_percent": 24, "third": null, "third_percent": 0, "fourth": null, "fourth_percent": 0, "packing": 90}, "nominal_atomic_percent": {"C": 76.0, "H": 24.0}, "method": "One cell of this glass, which learned potentials quenched from the melt and DFT then relaxed. One cell's values scatter about the glass's. Springs hindered gas molecules from forming while it was hot, and where there is Si they also hinder any O from bonding to C or H. The density is an input. So fast a quench leaves far more dangling bonds than a real film has, and the composition may really crystallise or unmix. VASP then calculated the cells in r²SCAN+rVV10 at one k-point, without spin. A cell counts as relaxed if no force is over 0.15 eV/Å. A learned potential proposes how the ions follow a strain or a field, and directions in which it slides are pinned. That can leave one cell's modulus a fifth too high. The moduli are Voigt's averages, an upper bound. Neighbours are counted within 0.4 Å of the sum of their covalent radii but not across four-membered rings, and their means are over the atoms other than hydrogen. The mean bond length averages each kind of bond's median, and leaves out bonds to hydrogen. The formation energy is from the elements' crystals and molecules, whose runs had their own cutoff and k-meshes, with no correction. The electrons' responses are plain r²SCAN's. The spectrum is of independent electrons on a finer mesh, with the empty bands raised by HSE06's shift. The index is at 633 nm, from ε∞ in a finite field, with that spectrum's dispersion. A defect's absorption can pull a cell's index below √ε∞.", "check_against_measurements": {"summary": "Against measurements on deposited films, at their measured densities, this method's mean error, and its root-mean-square error in a change, were: Young's modulus 15% high and 31% (9 cases, and 4 with no value); index 31% high and 76% (10 cases, and 7 with no value); dielectric constant κ 4% low and 23% (13 cases, and 1 with no value). Over amorphous materials of all sorts, they were 1% high and 2% for 50 bond lengths, and 1% high and 13% for 53 coordination numbers. The index did no better than predicting no change. No formation energy or thermal conductivity was compared.", "properties": {"Young's modulus": {"bar": "missed, with an error in a change of 31%, against a bar of 22% and 143% for predicting no change", "least_change_taken_as_resolved": "37%"}, "dielectric constant κ": {"bar": "missed, with an error in a change of 23%, against a bar of 15% and 40% for predicting no change", "least_change_taken_as_resolved": "27%"}, "mean bond length": {"bar": "missed, with an error in a change of 2.7% among films, against a bar of 2% and 22% for predicting no change", "least_change_taken_as_resolved": "4%"}, "mean coordination number": {"bar": "missed, with an error in a change of 13% (15% among films), against a bar of 10% and 69% for predicting no change", "least_change_taken_as_resolved": "17%"}}, "failed": {"refractive index": "an error in a change of 76%, against a bar of 3.5% and 18% for predicting no change"}}, "atoms_in_the_cell": {"C": 89, "H": 28}, "density_g_per_cm3": 2.646, "youngs_modulus_gpa": 448.251, "mean_coordination": 3.528, "mean_bond_length_angstrom": 1.5, "formation_energy_ev_per_atom": 0.384, "pressure_gpa": 16.609, "bulk_modulus_gpa": 276.4, "shear_modulus_gpa": 182.259, "hse06_gap_between_levels_at_gamma_ev": 0.623, "failures": ["It gave no response to a field. Its ε∞ was very uneven or far too large, as a level in the gap can make it, and is left out."], "structure_from_the_learned_potential": {"cubic_cell_side_angstrom": 8.83, "positions_angstrom": {"C": [[3.469, 2.138, 2.342], [3.125, 7.802, 2.24], [2.479, 5.766, 3.148], [1.814, 0.49, 8.025], [4.36, 2.23, 5.927], [6.368, 6.426, 7.53], [6.217, 2.15, 2.476], [5.206, 4.101, 7.272], [7.449, 8.584, 7.973], [5.346, 2.638, 6.923], [1.92, 4.979, 6.695], [6.63, 1.348, 1.455], [0.735, 1.332, 7.348], [3.243, 5.832, 7.118], [7.799, 2.431, 5.695], [4.558, 5.65, 1.922], [0.305, 2.631, 3.183], [8.501, 3.837, 2.588], [6.008, 5.213, 6.691], [8.117, 8.501, 0.569], [6.003, 3.569, 2.111], [6.783, 0.385, 3.955], [3.786, 1.192, 1.414], [6.586, 1.758, 3.74], [0.492, 5.531, 7.01], [4.31, 5.23, 4.896], [2.481, 6.142, 0.648], [4.911, 4.052, 4.127], [2.781, 0.47, 5.469], [7.036, 4.347, 2.908], [6.1, 6.347, 0.173], [1.568, 7.691, 7.606], [6.527, 2.163, 0.212], [1.454, 7.104, 0.134], [4.388, 7.674, 4.977], [8.626, 3.805, 1.037], [7.678, 1.069, 6.046], [4.026, 1.767, 0.009], [3.11, 7.886, 5.65], [7.1, 5.768, 2.446], [4.839, 5.563, 0.416], [3.37, 2.034, 3.769], [0.292, 7.004, 6.877], [0.646, 2.901, 7.536], [0.334, 4.915, 3.399], [0.424, 7.506, 0.902], [5.445, 1.673, 8.154], [0.115, 7.469, 5.463], [7.14, 0.04, 1.652], [6.926, 5.122, 5.43], [4.014, 8.66, 1.682], [4.235, 2.746, 4.637], [3.164, 1.085, 7.764], [8.445, 4.738, 5.945], [3.64, 6.186, 8.556], [1.847, 8.15, 2.63], [7.412, 7.562, 5.604], [7.106, 0.093, 5.249], [0.568, 4.819, 4.769], [3.224, 6.328, 2.042], [6.974, 2.741, 4.624], [1.849, 5.063, 5.225], [7.237, 5.778, 0.959], [2.899, 5.331, 4.391], [7.463, 4.416, 0.397], [3.842, 3.327, 0.349], [5.024, 4.157, 8.767], [4.428, 5.114, 6.419], [1.151, 5.849, 2.809], [1.91, 3.475, 6.898], [1.475, 0.509, 3.356], [0.665, 3.179, 0.227], [3.483, 1.233, 6.426], [6.513, 4.092, 4.348], [0.778, 1.562, 2.575], [5.082, 6.554, 4.779], [8.234, 0.734, 7.232], [2.573, 1.007, 4.228], [7.556, 7.302, 7.135], [4.697, 4.224, 2.551], [6.246, 3.584, 0.631], [6.639, 6.524, 4.764], [6.967, 6.827, 3.29], [5.878, 0.242, 7.831], [0.749, 7.216, 2.337], [6.908, 8.251, 2.909], [2.704, 7.19, 6.713], [3.573, 3.482, 1.838], [8.425, 3.34, 6.498]], "H": [[0.246, 5.253, 8.016], [0.534, 6.867, 4.678], [2.794, 3.134, 7.369], [2.982, 3.738, 8.702], [1.535, 2.709, 0.652], [1.708, 0.485, 0.272], [0.535, 8.457, 5.405], [8.651, 0.616, 0.521], [8.763, 7.503, 2.965], [1.956, 3.014, 5.913], [5.24, 6.334, 2.379], [5.938, 7.337, 0.555], [6.313, 2.565, 6.498], [1.067, 1.31, 6.301], [3.883, 7.254, 8.49], [4.909, 8.248, 1.274], [8.132, 6.326, 0.69], [4.883, 8.611, 4.797], [0.615, 1.371, 1.544], [5.613, 0.019, 6.808], [0.586, 2.723, 4.218], [7.59, 4.467, 8.158], [5.58, 7.094, 7.186], [2.012, 5.155, 0.655], [5.23, 8.451, 8.415], [2.635, 4.001, 2.026], [7.445, 2.132, 8.449], [0.688, 0.18, 4.027]]}}, "structure_relaxed_by_dft": {"cubic_cell_side_angstrom": 8.83, "positions_angstrom": {"C": [[3.45, 2.15, 2.364], [3.132, 7.813, 2.258], [2.493, 5.8, 3.204], [1.818, 0.489, 8.024], [4.341, 2.24, 5.927], [6.373, 6.43, 7.536], [6.183, 2.153, 2.474], [5.202, 4.095, 7.274], [7.447, 8.581, 7.974], [5.335, 2.638, 6.924], [1.927, 4.971, 6.71], [6.639, 1.366, 1.466], [0.747, 1.349, 7.353], [3.245, 5.831, 7.124], [7.823, 2.422, 5.685], [4.551, 5.654, 1.931], [0.264, 2.603, 3.142], [8.474, 3.849, 2.578], [6.009, 5.218, 6.695], [8.12, 8.499, 0.576], [5.983, 3.575, 2.111], [6.751, 0.376, 3.965], [3.807, 1.193, 1.431], [6.535, 1.759, 3.76], [0.496, 5.531, 7.003], [4.326, 5.229, 4.903], [2.487, 6.146, 0.664], [4.907, 4.059, 4.129], [2.768, 0.462, 5.459], [7.024, 4.349, 2.91], [6.092, 6.344, 0.174], [1.57, 7.68, 7.613], [6.539, 2.174, 0.207], [1.46, 7.107, 0.141], [4.374, 7.669, 4.979], [8.616, 3.82, 1.038], [7.684, 1.064, 6.036], [4.037, 1.768, 0.009], [3.076, 7.871, 5.638], [7.087, 5.765, 2.442], [4.832, 5.561, 0.422], [3.335, 2.065, 3.778], [0.301, 7.012, 6.881], [0.648, 2.901, 7.55], [0.394, 4.856, 3.386], [0.425, 7.505, 0.911], [5.451, 1.675, 8.156], [0.127, 7.467, 5.456], [7.144, 0.036, 1.663], [6.935, 5.125, 5.429], [4.029, 8.677, 1.699], [4.219, 2.768, 4.637], [3.173, 1.076, 7.76], [8.449, 4.729, 5.935], [3.641, 6.195, 8.561], [1.839, 8.133, 2.63], [7.418, 7.554, 5.609], [7.074, 0.084, 5.251], [0.614, 4.769, 4.77], [3.217, 6.345, 2.051], [6.955, 2.737, 4.623], [1.869, 5.065, 5.241], [7.23, 5.78, 0.95], [2.925, 5.337, 4.417], [7.451, 4.418, 0.395], [3.837, 3.324, 0.357], [5.019, 4.157, 8.768], [4.45, 5.118, 6.426], [1.169, 5.831, 2.827], [1.917, 3.456, 6.905], [1.465, 0.521, 3.321], [0.672, 3.222, 0.225], [3.487, 1.232, 6.412], [6.508, 4.098, 4.343], [0.821, 1.591, 2.508], [5.081, 6.554, 4.77], [8.242, 0.719, 7.214], [2.545, 1.012, 4.226], [7.566, 7.302, 7.142], [4.684, 4.232, 2.559], [6.241, 3.587, 0.631], [6.645, 6.524, 4.767], [6.997, 6.817, 3.297], [5.892, 0.239, 7.845], [0.752, 7.175, 2.329], [6.915, 8.246, 2.909], [2.698, 7.173, 6.713], [3.568, 3.486, 1.847], [8.419, 3.34, 6.502]], "H": [[0.226, 5.261, 8.011], [0.54, 6.846, 4.684], [2.792, 3.118, 7.393], [2.979, 3.748, 8.71], [1.569, 2.792, 0.644], [1.714, 0.474, 0.272], [0.55, 8.454, 5.367], [8.668, 0.609, 0.554], [8.771, 7.436, 2.978], [1.961, 2.998, 5.922], [5.237, 6.34, 2.38], [5.931, 7.338, 0.552], [6.283, 2.554, 6.458], [1.086, 1.329, 6.311], [3.897, 7.262, 8.5], [4.897, 8.228, 1.262], [8.123, 6.331, 0.673], [4.878, 8.611, 4.848], [0.774, 1.462, 1.452], [5.626, 0.016, 6.817], [0.468, 2.639, 4.201], [7.581, 4.46, 8.156], [5.601, 7.112, 7.188], [2.011, 5.158, 0.668], [5.242, 8.45, 8.437], [2.619, 3.998, 2.026], [7.461, 2.149, 8.445], [0.642, 0.219, 3.969]]}}, "run_times": ["melt and quenches on learned NEPs in LAMMPS, and an anneal on PET-MAD-S 1.6, 6 runs (117 to 123 atoms): 5,753 to 7,271 s each on 4 vCPUs (AMD EPYC).", "r²SCAN+rVV10 relaxation in VASP, 6 runs (117 to 123 atoms): 245 to 1,167 s each on 16 vCPUs (AMD EPYC).", "r²SCAN response to a field in VASP, 4 runs (117 atoms): 680 to 1,398 s each on 16 vCPUs (AMD EPYC, Intel Xeon).", "r²SCAN+rVV10 force constants in VASP, 4 runs (117 atoms): 346 to 723 s each on 16 vCPUs (AMD EPYC).", "r²SCAN+rVV10 elastic constants in VASP, 6 runs (117 to 123 atoms): 451 to 778 s each on 16 vCPUs (AMD EPYC, Intel Xeon).", "HSE06 levels in VASP, 4 runs (117 atoms): 43 to 87 s each on 16 vCPUs (AMD EPYC, Intel Xeon).", "r²SCAN optical spectrum in VASP, 4 runs (117 atoms): 279 to 409 s each on 16 vCPUs (AMD EPYC)."]}